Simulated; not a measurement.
{"formula": "CaLuCuSe3", "space_group": "Cmcm", "property": "Bader charges", "method": {"name": "r²SCAN, with Bader's analysis of the density", "program": "our DFT code", "known_error": "In our tests on over 100 crystals, our DFT code's and VASP's mean charges of an element differed by 0.01 e in the median, and by about 0.3 e at most, in perchlorates, where our DFT code's match a calculation with all the electrons."}, "notes": ["A Bader charge is not an oxidation state: in a salt it's usually smaller, and in an alloy it also counts how the atoms share the space.", "Our own script averages the atoms' charges, and gives any maximum of the density on a bond between two like atoms of a non-metal or metalloid to those atoms.", "The remaining notes are on the crystal's structure and ground state.", "r²SCAN puts Cu's and Ag's filled d levels too high, so such a compound's gap is typically 0.6 to 1.1 eV too narrow, and can close."], "structure": {"cell": {"a": 3.954, "b": 13.141, "c": 10.42}, "sites": [["Ca", "4c", 0, 0.2431, 0.25], ["Lu", "4a", 0, 0, 0], ["Cu", "4c", 0, 0.525, 0.25], ["Se", "4c", 0, 0.9131, 0.25], ["Se", "8f", 0, 0.3595, 0.5686]], "relaxed_in": "r²SCAN", "starting_structure": "a calculated one, made by putting other elements into a structure from the Materials Project or the Crystallography Open Database and relaxing it with the learned potential PET-OMat"}, "values": {"mean_charges_e": {"Ca": 1.53, "Lu": 1.9, "Cu": 0.27, "Se": -1.24}, "mean_basin_volumes_Å3": {"Ca": 14.3, "Lu": 14.2, "Cu": 14.0, "Se": 31.0}}, "ground_state": {"method": "r²SCAN", "program": "our DFT code", "energy_above_hull_meV_per_atom": 3, "magnetic_order": "none"}, "run_times": {"this_property": ["Our DFT code, r²SCAN single point with Bader charges (12 atoms, 180 k-points): 54 s on 4 vCPUs (Intel Xeon)."]}}